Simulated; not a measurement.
{"formula": "Sr2FeAlO6", "space_group": "P4/mmm", "property": "lattice thermal conductivity", "of": {"temperature_K": 300}, "method": {"name": "the phonons' Boltzmann equation with three-phonon, four-phonon and isotope scattering but none by electrons or spins, and wave-like tunnelling between branches, on forces from r²SCAN+U", "program": "The DFT code, phono3py 4.13 and FourPhonon 1.3, with our own scripts for the force constants", "known_error": "In our test on six metals, against the lattice's part in published calculations that have the electrons' scattering, three came within 15% and three were about 2 to 4 times too high, and four carbides and nitrides that we checked for their high values were 4 to 9 times too high."}, "notes": ["The crystal is taken as perfectly ordered, and any mixing of its elements on one kind of site, as in a solid solution, would usually lower the conductivity, and greatly if their masses differ widely.", "The conductivity is a mean over directions, for the perfect lattice as it is at 0 K, whether or not that survives to this temperature.", "The force constants were fitted to the forces in 82 randomly displaced supercells, without the long-range forces of Born charges, which need a gap.", "The forces are those of the ferromagnetic state that was calculated, at 0 K. Heat that the spins carry is left out, and so is their scattering of phonons. That scattering would lower the lattice's part, above all where the spins are disordered.", "The strongest bonds set the cubic forces' share, which says little of a loosely held atom.", "The carriers' medians are weighted by the heat that each mode carries, and that of the free path needn't be the product of the other two. These medians follow whichever modes still carry the heat, so more scattering can raise them.", "Branches are counted from the lowest at each wavevector.", "The phonons' mesh has 1,183 wavevectors, and a listed mode's share of the heat is that of all its equivalent wavevectors together. The modes nearest Γ also stand for the longer waves that the mesh misses, so their shares, and those of the lowest frequencies, depend on the mesh.", "Tunnelling between branches is in the conductivity, and is left out of the shares of the heat and of the medians.", "An element's sites are numbered in the order in which the structure lists them.", "The heat capacity and the diffusivity too are the vibrations' alone.", "The supercells' electrons are smeared by 0.2 eV, which weakens any anomaly that comes from the Fermi surface.", "Wavevectors q are in the reciprocal axes of the conventional cell.", "The remaining notes are on the crystal's structure and ground state.", "r²SCAN+U can choose the wrong magnetic order, or give one to a crystal that really has none."], "caution": "Some of these results are doubtful; see the notes after them.", "values": {"conductivity_W_per_m_K": 7.3, "conductivity_by_axis_W_per_m_K": {"a": 7.8, "b": 7.8, "c": 6.2}, "isotopically_pure_conductivity_W_per_m_K": 7.3, "conductivity_in_100_nm_grains_W_per_m_K": 5.6, "conductivity_by_axis_within_one_100_nm_grain_W_per_m_K": {"a": 6.1, "b": 6.1, "c": 4.5}, "frequency_below_which_heat_is_carried_in_100_nm_grains_cm-1": {"50%": 122, "90%": 375}, "percent_of_heat_by_the_lowest_three_branches_in_100_nm_grains": 51, "lattice_thermal_diffusivity_mm2_per_s": 2.4, "isochoric_heat_capacity_MJ_per_m3_K": 3.03, "heat_carriers": {"median_free_path_nm": 17, "median_speed_km_per_s": 3.6, "median_lifetime_ps": 5.4, "percent_of_heat_capacity_that_carries_half_the_heat": 1.3}, "frequency_below_which_heat_is_carried_cm-1": {"50%": 98, "90%": 347}, "percent_of_heat_by_frequency_cm-1": {"0 to 50": 21, "50 to 100": 30, "100 to 150": 16, "150 to 200": 7, "200 to 250": 6, "250 to 300": 6, "300 to 350": 5, "350 to 400": 4, "400 to 450": 2, "over 450": 4}, "percent_of_heat_by_branch": {"1": 17, "2": 25, "3": 20, "4": 3, "5": 2, "6": 1, "7 to 30": 32}, "modes_that_carry_the_most_heat": [{"branch": 3, "at": "q = (1/13, 0, 1/7)", "equivalent_wavevectors": 8, "frequency_cm-1": 68, "speed_km_per_s": 6.7, "lifetime_ps": 15, "percent_of_heat": 4.0}, {"branch": 2, "at": "q = (1/13, 0, 0)", "equivalent_wavevectors": 4, "frequency_cm-1": 32, "speed_km_per_s": 4.6, "lifetime_ps": 44, "percent_of_heat": 3.3}, {"branch": 2, "at": "q = (1/13, 0, 1/7)", "equivalent_wavevectors": 8, "frequency_cm-1": 41, "speed_km_per_s": 4.3, "lifetime_ps": 26, "percent_of_heat": 2.9}, {"branch": 3, "at": "q = (1/13, 0, 0)", "equivalent_wavevectors": 4, "frequency_cm-1": 49, "speed_km_per_s": 6.9, "lifetime_ps": 17, "percent_of_heat": 2.9}, {"branch": 3, "at": "q = (1/13, 1/13, 1/7)", "equivalent_wavevectors": 8, "frequency_cm-1": 83, "speed_km_per_s": 6.3, "lifetime_ps": 11, "percent_of_heat": 2.3}, {"branch": 1, "at": "q = (1/13, 0, 0)", "equivalent_wavevectors": 4, "frequency_cm-1": 29, "speed_km_per_s": 4.3, "lifetime_ps": 34, "percent_of_heat": 2.2}, {"branch": 3, "at": "q = (1/13, 1/13, 0)", "equivalent_wavevectors": 4, "frequency_cm-1": 69, "speed_km_per_s": 6.7, "lifetime_ps": 14, "percent_of_heat": 1.9}, {"branch": 2, "at": "q = (1/13, 1/13, 0)", "equivalent_wavevectors": 4, "frequency_cm-1": 44, "speed_km_per_s": 4.4, "lifetime_ps": 30, "percent_of_heat": 1.8}], "heat_capacity_weighted_anharmonic_linewidth_percent_of_frequency": 2.3, "cubic_forces_at_classical_thermal_displacements_percent_of_harmonic": 16, "four_phonon_percent_of_heat_carrying_phonons_scattering": 7, "tunnelling_percent_of_conductivity": 8}, "structure": {"cell": {"a": 3.811, "c": 7.618}, "sites": [["Sr", "2g", 0, 0, 0.2532], ["Fe", "1c", 0.5, 0.5, 0], ["Al", "1d", 0.5, 0.5, 0.5], ["O", "2e", 0, 0.5, 0.5], ["O", "2f", 0, 0.5, 0], ["O", "2h", 0.5, 0.5, 0.2433]], "relaxed_in": "r²SCAN+U (U = 2.5 eV on Fe)", "starting_structure": "a calculated one, made by putting other elements into a structure from the Materials Project or the Crystallography Open Database and relaxing it with the learned potential PET-OMat"}, "ground_state": {"method": "r²SCAN+U", "program": "dft", "energy_above_hull_meV_per_atom": 42, "magnetic_order": "ferromagnetic"}, "notes_on_the_results": {"notes": ["In r²SCAN+U the crystal has no gap, or one of under 0.1 eV. Heat that electrons carry, which is most of a good metal's, is left out, and so is their scattering of phonons. In our test, InAs, InSb and black phosphorus, whose calculated gaps are under 0.1 eV, came within 13% of their measured conductivities. Cu, TiC and θ-TaN came within 15% of the lattice's part in published calculations that have that scattering, but W was 4 times as high. Al was about 2 to 3.5 times as high as published even without it. TiN, HfN, TaC and NbC, which were checked for their high values, were 4 to 9 times as high as published lattice parts.", "The conductivity would be 8% higher without four-phonon scattering, and 1% lower in the relaxation-time approximation.", "Our own correction for the longest sound waves, which phono3py's mesh samples poorly, gives 10% of the conductivity.", "The grains' walls are taken to scatter every phonon. The conductivity in grains includes 0.56 W/(m K) of tunnelling, which was calculated again with the walls' scattering added to the modes' widths. The values by axis within one grain include tunnelling.", "Tunnelling isn't calculated again for the mean values without four-phonon scattering and with one isotope of each element, but is held at 0.56 W/(m K).", "By the fitted force constants, the lowest optical mode at Γ is 126 cm⁻¹, moving the atoms mostly perpendicular to c, with 100% of its kinetic energy on Sr; and the lowest mode of the waves that double the cell, at Z, is 89 cm⁻¹, moving the atoms mostly perpendicular to c, with 62% of its kinetic energy on Sr, 21% on Fe and 17% on O (12% on O2). A mode can be low because its atoms are heavy, so these shares needn't show which atom is held most loosely.", "A separate calculation of its harmonic spectrum, by frozen waves, found no imaginary mode at its own wavevectors.", "The remaining notes are on the crystal's structure and ground state.", "The crystal comes out as a metal with its U, which suits insulators: a U favours moments, and an order of charges or orbitals that would open a gap can be missed."]}, "run_times": {"this_property": ["Drawing of randomly displaced supercells: 1 s on 4 vCPUs (Intel Xeon).", "r²SCAN+U single point, 85 runs (spin-polarised): from 21 s (30 atoms, 45 k-points) to 2.0 min (50 atoms, 45 k-points) on 16 vCPUs (AMD EPYC), summing to 78 min.", "r²SCAN+U single point (50 atoms, 42 k-points, spin-polarised): 3.5 min on 32 vCPUs (AMD EPYC).", "phono3py and FourPhonon, phonon Boltzmann transport with three-phonon scattering and randomly sampled four-phonon processes, after a fit of force constants to given forces (10 atoms, 1,183 three-phonon q-points): 3.9 min on 16 vCPUs (AMD EPYC).", "Together these used 24 vCPU-hours."]}}